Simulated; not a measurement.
{"formula": "Ca2FeCoB2", "space_group": "P-4m2", "property": "magnetic moments under pressure", "method": {"name": "r²SCAN+rVV10, from cells of slightly less and more volume with the shape and atoms relaxed, at 0 K", "program": "dft", "known_error": "In our tests of r²SCAN on three strongly magnetic metals, the net moment's fall with pressure was within 12% of the measured one in two of them, but three times too small in YFe₂, and in 29 crystals whose d ln m/d ln V was 1 or more, another meta-GGA found no magnetic order in half, and typically differed by a factor of two in the rest."}, "notes": ["Its molecules, chains or layers are only weakly bound to one another, so the modulus, and any slope per GPa, is rough.", "The remaining notes are on the crystal's structure and ground state.", "r²SCAN puts the magnetic metals Cr, Fe and Co too low in energy beside many of their compounds, so one that has been made can seem unstable, most of all where that element is among its competing phases.", "r²SCAN+rVV10 can give a metal moments that are too large, or that the real one lacks, and can choose the wrong order."], "caution": "The crystal's structure or ground state is in some doubt; see the notes after the results.", "values": {"log_moment_slope_with_log_volume": 1.88, "hydrostatic_bulk_modulus_GPa": 49.2}, "structure": {"cell": {"a": 3.606, "c": 8.026}, "sites": [["Ca", "2g", 0, 0.5, 0.2889], ["Fe", "1a", 0, 0, 0], ["Co", "1b", 0.5, 0.5, 0], ["B", "2g", 0, 0.5, 0.901]], "relaxed_in": "r²SCAN+rVV10", "starting_structure": "a calculated one, made by putting other elements into a structure from the Materials Project or the Crystallography Open Database and relaxing it with the learned potential PET-OMat"}, "ground_state": {"method": "r²SCAN+rVV10", "program": "dft", "energy_above_hull_meV_per_atom": 67, "magnetic_order": "antiferromagnetic", "kind_of_order_is_decided_in_this_method": false}, "notes_on_the_results": {"notes": ["With 2% less and more volume (steps of 0.02 in ln V), and the shape and atoms relaxed, in the same magnetic order, the pressure changes by +1.03 and −0.94 GPa, which is a bulk modulus of 49.2 GPa. Each 1% of volume changes a by 0.19% and c by 0.61%.", "The integral of the spin density's size, which is 0.30 μB per atom, changes by −3.84% when squeezed and by +3.68% when stretched, so d ln m/d ln V is 1.88.", "The remaining notes are on the crystal's structure and ground state.", "The magnetic order is undecided, since the lowest states are too close to rank with confidence."]}, "run_times": {"this_property": ["r²SCAN+rVV10 relaxation in a fixed cell, 5 runs (12 atoms, 392 k-points, spin-polarised): from 44 s (4 steps) to 57 s (3 steps) on 16 vCPUs (Intel Xeon), summing to 4.2 min."]}}